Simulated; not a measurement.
{"material": "amorphous SiO₂/largely crystalline HfO₂ with an oxide layer of 75% Dy and 25% Sm", "family": "dipole layers between amorphous silica and largely crystalline hafnia", "design": {"dopant": "Dy", "codopant": "Sm", "share": 25}, "added_cations_1e14_per_cm2": {"Dy": 5.44, "Sm": 1.81}, "method": "Learned potentials made this structure. NEP89 quenched the two films, and PET-MAD relaxed them, and then, with every mass set to 25 u, melted the middle of the stack at 5000 K, held it at 3200 K for 4.5 ps, cooled it to 1400 K in 9 ps and then to 100 K, and relaxed it. r²SCAN in our DFT code at 500 eV (PAW, Γ point, dipole correction) then relaxed it for up to 12 steps, towards 0.12 eV/Å. Atoms tagged 0 stayed where the potentials put them, and those tagged 2 moved as one body. The undoped stacks' and crystalline oxides' values were calculated beforehand in our DFT code, with the same PAW files. A threshold shift is the vacuum step of a blank, which is the same stack with a layer of HfO₂, less this stack's. The learned potential is poor for open 4f shells, so it melted Y in place of Dy, and only the DFT relaxation tells the two apart. There Dy is trivalent, with its 4f electrons held in the core, so their levels are left out of the gap. The learned potential is poor for open 4f shells, so it melted Y in place of Sm, and only the DFT relaxation tells the two apart. There Sm is trivalent, with its 4f electrons held in the core, so their levels are left out of the gap.", "check_against_measurements": "This method missed its check: for six elements, differences between mean shifts were 0.32 V off, where 0.25 was allowed and predicting no change gives 0.44. That supports a large change's direction, and not its size. The other quantities are unchecked. Measured with Dy alone, in other stacks: about −0.25 V from a 1 nm cap, of which an unknown share reached the interface (Van Elshocht et al., Journal of Vacuum Science and Technology B 27, 209, 2009). No measured shift was compared for Sm.", "limits": "There is no silicon channel, gate metal or fixed charge, and the layer was put at the interface by hand. The potentials have no explicit long-range electrostatics. PET-MAD's energies favour large dipoles more than r²SCAN's do, so it probably exaggerates differences between layers. The slab's free faces can set its gap. The melt's height is fixed by an assumed volume for each oxide, which the added thickness mostly repeats.", "note": "This is one small glass. Its step scatters from glass to glass by 0.6 to 1.2 V, depending on the layer, so only the mean of many is a prediction. A state's shares are as our DFT code divides it among the atoms, and another division would give other shares.", "caution": "Some of these results are doubtful; see the notes after them.", "zero_of_the_shifts": "The blank only adds HfO₂ to HfO₂, which should shift nothing, yet its vacuum step lies 0.26 ± 0.05 V from that of the stack with no layer, for an unknown cause. So the zero of these shifts is unsure by about that much, and those from the blank were mostly more negative than the measured ones.", "threshold_shift_of_all_cells_V": {"mean": -0.396, "standard_error": 0.062, "cells": 128, "mean_from_the_stack_with_no_layer": -0.131}, "r2SCAN": {"vacuum_step_hafnia_less_silica_eV": -0.577, "slab_gap_eV": 4.324, "highest_filled_state_shares": {"O": 0.94, "Si": 0.01, "Hf": 0.01, "Sm": 0.02, "Dy": 0.03}, "lowest_empty_state_shares": {"O": 0.68, "Si": 0.13, "Hf": 0.02, "Sm": 0.03, "Dy": 0.14}, "threshold_shift_V": -1.28, "largest_force_left_eV_per_angstrom": 0.373, "dopants": {"Dy": {"effective_coordination_number": 4.73, "oxygen_bond_angstrom": 2.238, "share_of_its_oxygens_on_Si": 0.35, "share_of_its_oxygens_on_Hf": 0.57}, "Sm": {"effective_coordination_number": 4.86, "oxygen_bond_angstrom": 2.287, "share_of_its_oxygens_on_Si": 0.36, "share_of_its_oxygens_on_Hf": 0.55}}, "Si_O_Si_bridges": 44, "oxygens_on_one_Si": 8, "O_O_bonds": 0}, "structure_from_the_learned_potentials": {"cell_angstrom": [10.5, 10.5, 29.0], "elements": "O O Si O Si O O O O O Si Si O O O O O O O Si O O Si O O O O O Si O O O O Si O Si O Si O O Si O O O Si O O O Si O Si Si Si Si Si O O O O O O O O O Si Si Si Si O Si O Si Hf O O O Hf Hf O O O O O O Hf Hf O O O O O O O O O O O O O O O Hf Hf O O Hf Hf O O Hf Hf O O O Hf O O Hf Hf Hf O Hf O O O O O Hf O O Hf Hf O Hf O O O O Hf Hf O O Hf Hf Sm Dy Sm O Dy Dy Dy O Dy O O O O Dy O O O O O O", "tags": "00010011011110000011101100110101000001010110010010111111110011111000000011221221212122212111122122222211211112222122112211212112221121111212111211111111111111111111", "positions_angstrom": [[3.497, 2.172, 6.313], [4.709, 10.22, 8.64], [0.591, 2.062, 8.675], [7.521, 2.61, 9.339], [2.102, 1.363, 6.323], [1.678, 7.81, 5.215], [0.724, 2.262, 10.286], [2.993, 0.539, 10.323], [9.574, 1.588, 8.331], [8.402, 0.587, 10.653], [6.984, 4.047, 9.736], [9.372, 5.254, 11.358], [5.762, 4.021, 10.729], [1.025, 2.388, 5.657], [9.637, 4.157, 6.406], [4.038, 8.484, 5.867], [7.383, 0.137, 8.282], [5.687, 0.768, 6.473], [4.754, 7.947, 10.821], [4.565, 4.755, 11.474], [10.32, 6.028, 10.284], [10.448, 8.305, 8.948], [4.383, 1.002, 9.659], [8.048, 4.924, 10.545], [1.365, 6.654, 7.595], [8.922, 6.267, 8.026], [8.271, 7.65, 10.271], [2.336, 7.838, 9.901], [2.509, 8.99, 5.973], [9.224, 9.134, 12.195], [2.26, 10.498, 5.448], [3.663, 0.93, 13.047], [4.19, 7.248, 8.243], [8.236, 1.189, 9.15], [9.948, 6.637, 5.68], [6.011, 10.142, 7.614], [7.526, 5.428, 5.986], [3.808, 7.105, 9.797], [5.747, 3.474, 6.387], [4.16, 8.245, 13.302], [4.978, 2.168, 6.927], [9.02, 6.426, 12.51], [9.873, 3.857, 11.941], [4.911, 2.234, 8.57], [9.001, 5.64, 6.534], [6.8, 7.969, 12.491], [5.216, 6.1, 6.347], [1.629, 1.094, 7.871], [0.36, 2.556, 11.837], [0.963, 3.523, 8.034], [5.237, 7.516, 12.349], [9.461, 7.06, 9.318], [4.714, 2.033, 12.442], [1.706, 4.051, 14.121], [8.302, 7.827, 11.898], [3.698, 5.585, 10.351], [3.905, 3.471, 12.177], [1.506, 2.959, 12.874], [6.573, 4.87, 8.44], [2.074, 9.091, 7.525], [5.778, 2.288, 13.612], [5.275, 1.376, 11.016], [10.229, 1.146, 12.409], [2.954, 2.229, 17.841], [8.847, 0.254, 12.17], [6.244, 4.941, 6.833], [4.938, 7.596, 6.875], [1.471, 7.997, 8.521], [6.199, 8.6, 7.147], [1.042, 6.544, 5.996], [1.518, 5.007, 5.713], [0.704, 3.779, 6.432], [9.915, 8.744, 19.656], [7.934, 2.475, 19.467], [6.445, 6.428, 21.97], [9.945, 3.905, 21.78], [6.376, 3.692, 19.704], [8.194, 5.312, 22.262], [8.19, 9.192, 23.716], [1.185, 10.26, 20.09], [6.444, 3.903, 21.778], [8.273, 5.007, 19.974], [2.944, 6.427, 21.972], [4.514, 0.207, 16.028], [4.694, 5.313, 22.262], [1.193, 0.065, 22.248], [8.197, 6.753, 23.782], [1.298, 2.439, 19.857], [9.943, 1.184, 21.962], [8.121, 7.754, 19.87], [8.217, 10.27, 20.112], [9.979, 2.154, 18.229], [4.655, 5.058, 20.156], [4.692, 9.192, 23.72], [4.694, 6.752, 23.785], [4.78, 2.486, 19.574], [6.441, 9.156, 21.766], [4.692, 3.939, 23.731], [9.944, 6.43, 21.96], [4.692, 1.497, 23.777], [9.944, 9.159, 21.764], [6.445, 7.902, 23.353], [4.697, 6.375, 18.409], [4.673, 10.307, 20.002], [2.944, 9.153, 21.766], [8.039, 6.248, 18.285], [10.078, 3.624, 19.684], [8.479, 5.346, 16.444], [1.602, 9.802, 13.974], [1.193, 5.313, 22.261], [9.944, 7.9, 23.347], [1.195, 3.939, 23.733], [1.193, 1.496, 23.779], [5.704, 2.313, 16.937], [2.944, 7.902, 23.353], [2.943, 1.18, 21.961], [9.858, 7.208, 18.156], [4.616, 0.877, 18.067], [9.944, 2.646, 23.36], [6.444, 2.645, 23.358], [2.855, 10.193, 18.088], [1.215, 0.964, 18.328], [8.192, 3.938, 23.734], [10.446, 4.616, 18.002], [2.942, 3.903, 21.777], [4.719, 7.79, 19.91], [1.216, 5.004, 20.132], [4.692, 0.064, 22.246], [1.189, 6.752, 23.782], [6.443, 1.18, 21.964], [8.324, 0.841, 18.322], [2.979, 3.568, 19.666], [8.193, 1.497, 23.781], [2.933, 8.89, 19.642], [1.199, 7.726, 19.819], [6.429, 7.487, 18.043], [9.944, 10.077, 18.119], [1.192, 9.191, 23.719], [1.241, 6.294, 18.3], [8.194, 0.066, 22.247], [3.033, 4.885, 18.148], [3.0, 7.489, 18.077], [6.436, 8.927, 19.628], [2.944, 2.646, 23.356], [6.426, 1.014, 15.202], [3.055, 7.093, 15.155], [9.875, 6.476, 15.209], [8.397, 1.319, 16.247], [9.561, 3.345, 16.4], [4.239, 3.86, 16.517], [2.703, 0.91, 15.094], [6.257, 4.901, 18.14], [9.958, 10.304, 14.994], [0.852, 1.043, 16.244], [2.764, 3.221, 15.059], [5.131, 5.898, 12.496], [9.242, 8.427, 15.238], [2.768, 9.744, 12.108], [0.215, 4.173, 14.805], [1.255, 6.647, 16.264], [6.512, 10.369, 18.094], [8.064, 0.458, 13.546], [4.489, 6.022, 16.257], [2.228, 5.552, 13.832]]}, "structure_after_r2SCAN": {"cell_angstrom": [10.5, 10.5, 29.0], "elements": "O O Si O Si O O O O O Si Si O O O O O O O Si O O Si O O O O O Si O O O O Si O Si O Si O O Si O O O Si O O O Si O Si Si Si Si Si O O O O O O O O O Si Si Si Si O Si O Si Hf O O O Hf Hf O O O O O O Hf Hf O O O O O O O O O O O O O O O Hf Hf O O Hf Hf O O Hf Hf O O O Hf O O Hf Hf Hf O Hf O O O O O Hf O O Hf Hf O Hf O O O O Hf Hf O O Hf Hf Sm Dy Sm O Dy Dy Dy O Dy O O O O Dy O O O O O O", "tags": "00010011011110000011101100110101000001010110010010111111110011111000000011221221212122212111122122222211211112222122112211212112221121111212111211111111111111111111", "positions_angstrom": [[3.497, 2.172, 6.313], [4.709, 10.22, 8.64], [0.591, 2.062, 8.675], [7.498, 2.579, 9.377], [2.102, 1.363, 6.323], [1.678, 7.81, 5.215], [0.747, 2.16, 10.262], [3.05, 0.585, 10.338], [9.574, 1.588, 8.331], [8.495, 0.465, 10.545], [7.009, 4.043, 9.727], [9.474, 5.188, 11.285], [5.808, 4.067, 10.731], [1.025, 2.388, 5.657], [9.637, 4.157, 6.406], [4.038, 8.484, 5.867], [7.383, 0.137, 8.282], [5.687, 0.768, 6.473], [4.826, 7.906, 10.778], [4.59, 4.751, 11.485], [10.396, 6.003, 10.225], [10.448, 8.305, 8.948], [4.437, 1.014, 9.671], [8.157, 4.856, 10.472], [1.365, 6.654, 7.595], [8.922, 6.267, 8.026], [8.31, 7.591, 10.296], [2.36, 7.84, 9.894], [2.509, 8.99, 5.973], [9.417, 9.054, 12.103], [2.26, 10.498, 5.448], [3.842, 0.791, 13.013], [4.19, 7.248, 8.243], [8.236, 1.189, 9.15], [9.948, 6.637, 5.68], [6.011, 10.142, 7.614], [7.526, 5.428, 5.986], [3.824, 7.084, 9.794], [5.747, 3.474, 6.387], [4.281, 8.233, 13.243], [4.978, 2.168, 6.927], [9.105, 6.326, 12.456], [9.997, 3.81, 11.879], [4.911, 2.234, 8.57], [9.001, 5.64, 6.534], [6.9, 7.941, 12.47], [5.216, 6.1, 6.347], [1.629, 1.094, 7.871], [0.421, 2.468, 11.802], [0.963, 3.523, 8.034], [5.347, 7.489, 12.3], [9.484, 7.042, 9.316], [4.785, 1.997, 12.461], [1.915, 3.906, 13.921], [8.418, 7.767, 11.928], [3.699, 5.576, 10.374], [3.999, 3.425, 12.167], [1.677, 2.755, 12.719], [6.573, 4.87, 8.44], [2.074, 9.091, 7.525], [5.73, 2.328, 13.762], [5.373, 1.387, 11.018], [10.202, 1.119, 12.402], [2.925, 1.706, 17.417], [8.926, 0.143, 12.035], [6.244, 4.941, 6.833], [4.938, 7.596, 6.875], [1.471, 7.997, 8.521], [6.199, 8.6, 7.147], [1.042, 6.544, 5.996], [1.518, 5.007, 5.713], [0.704, 3.779, 6.432], [9.931, 8.226, 19.101], [7.718, 1.771, 19.125], [6.48, 5.88, 21.45], [9.98, 3.357, 21.26], [6.334, 3.104, 19.169], [8.229, 4.765, 21.742], [8.225, 8.644, 23.196], [1.152, 9.728, 19.608], [6.48, 3.356, 21.258], [8.319, 4.395, 19.417], [2.979, 5.88, 21.452], [4.427, -0.183, 15.731], [4.729, 4.766, 21.742], [1.228, -0.482, 21.728], [8.232, 6.205, 23.262], [1.33, 1.975, 19.423], [9.978, 0.637, 21.442], [8.176, 7.176, 19.379], [8.276, 9.666, 19.577], [9.872, 1.715, 17.932], [4.672, 4.537, 19.628], [4.727, 8.645, 23.2], [4.729, 6.204, 23.265], [4.703, 1.956, 19.229], [6.476, 8.608, 21.247], [4.727, 3.391, 23.211], [9.979, 5.883, 21.44], [4.727, 0.949, 23.257], [9.979, 8.611, 21.245], [6.48, 7.355, 22.833], [4.735, 5.875, 17.935], [4.7, 9.768, 19.497], [2.979, 8.606, 21.246], [8.024, 5.691, 17.828], [10.19, 3.234, 19.204], [8.452, 4.699, 16.051], [1.607, 9.707, 13.752], [1.228, 4.765, 21.741], [9.979, 7.353, 22.827], [1.23, 3.392, 23.213], [1.228, 0.949, 23.259], [5.846, 1.838, 16.766], [2.979, 7.354, 22.833], [2.978, 0.632, 21.441], [9.84, 6.658, 17.545], [4.594, 0.425, 17.724], [9.979, 2.099, 22.84], [6.478, 2.098, 22.838], [2.779, 9.727, 17.638], [1.178, 0.533, 17.962], [8.228, 3.391, 23.215], [10.656, 4.106, 17.446], [2.977, 3.356, 21.257], [4.738, 7.276, 19.424], [1.305, 4.541, 19.607], [4.727, -0.484, 21.726], [1.224, 6.204, 23.262], [6.478, 0.632, 21.444], [8.283, 0.351, 17.884], [3.011, 3.122, 19.084], [8.228, 0.949, 23.261], [2.957, 8.389, 19.126], [1.234, 7.217, 19.207], [6.475, 6.98, 17.566], [9.986, 9.599, 17.559], [1.227, 8.644, 23.199], [1.345, 5.813, 17.713], [8.228, -0.481, 21.727], [3.148, 4.439, 17.537], [3.116, 7.062, 17.485], [6.479, 8.383, 19.115], [2.979, 2.098, 22.836], [6.419, 0.427, 14.943], [3.213, 6.92, 14.953], [9.786, 6.162, 14.988], [8.45, 0.851, 15.858], [9.736, 2.811, 15.939], [4.883, 3.579, 15.737], [2.682, 0.808, 14.973], [6.25, 4.388, 17.608], [9.961, 9.953, 14.754], [0.735, 0.944, 15.9], [2.945, 3.062, 14.864], [5.222, 5.88, 12.484], [8.996, 8.146, 14.774], [2.873, 9.656, 12.027], [0.407, 3.996, 14.532], [1.313, 6.424, 15.799], [6.514, 9.821, 17.572], [7.952, 0.258, 13.258], [4.734, 5.721, 15.762], [2.501, 5.354, 13.531]]}, "notes_on_the_results": {"known_limit": "Where our DFT code holds a lanthanide's 4f shell in the core, it uses pslibrary's PAW files with an added f projector. That projector was set by agreement with VASP, so a repeat in VASP isn't wholly independent. "}, "run_times": ["melt and quench of 2 cells with the learned potential PET-MAD, 64 runs (164 atoms): 2,102 to 5,793 s each on 4 vCPUs (AMD EPYC, Intel Xeon).", "r²SCAN relaxation in our DFT code, 128 runs (164 atoms): 162 to 1,256 s each on 16 vCPUs (AMD EPYC, Intel Xeon).", "HSE06 single point in our DFT code, 4 runs (164 atoms): 432 to 1,277 s each on 16 vCPUs (AMD EPYC, Intel Xeon)."]}